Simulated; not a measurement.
{"material": "an amorphous solid of 98.0% SnO₂, 2.0% Sb₂O₅ by moles", "nominal_atomic_percent": {"O": 66.89, "Sb": 1.32, "Sn": 31.79}, "how_its_cells_were_made": "The learned potential PET-MAD-S 1.6 cooled 6 melts of about 100 atoms (starting temperature 3300 to 3600 K) at 72 to 80 K/ps, with its pressure corrected to DFT's, to 45% of their starting temperature, and then to 300 K in a few ps. VASP, in r²SCAN+rVV10 without spin, then relaxed each glass's atoms and volume at 0 K. Springs kept the hot anions from pairing. So fast a quench leaves more disorder than a real glass has, and the composition may really crystallise or unmix.", "cell": "Number 6 of 6. One cell's values scatter about the glass's.", "atoms_in_the_cell": {"O": 67, "Sb": 2, "Sn": 31}, "structure": {"method": "A learned potential's quench, last relaxed in r²SCAN+rVV10 by our DFT code.", "cubic_cell_side_angstrom": 10.78, "positions_angstrom": {"O": [[8.13, 10.08, 1.23], [4.99, 2.03, 3.99], [9.06, 6.56, 6.8], [10.61, 7.19, 9.79], [8.1, 6.19, 0.83], [1.59, 4.26, 3.7], [10.32, 2.12, 8.58], [6.9, 4.18, 9.77], [0.21, 2.0, 1.64], [3.01, 0.07, 4.91], [3.47, 8.48, 7.27], [0.76, 0.61, 7.0], [10.24, 4.9, 2.21], [3.84, 0.45, 7.61], [2.04, 1.76, 9.38], [0.01, 0.19, 10.61], [6.76, 3.83, 2.18], [3.28, 6.5, 4.93], [3.79, 4.7, 2.24], [7.1, 3.23, 5.06], [6.28, 1.37, 1.79], [7.07, 2.26, 7.96], [2.68, 1.58, 2.56], [10.18, 10.47, 2.83], [1.77, 3.36, 0.43], [2.91, 7.77, 10.43], [1.1, 9.25, 5.3], [4.72, 9.97, 2.28], [5.88, 0.95, 6.1], [7.89, 8.35, 9.83], [4.5, 3.11, 8.09], [9.79, 8.91, 7.53], [1.41, 9.42, 8.57], [3.39, 0.13, 0.02], [0.6, 6.35, 4.82], [6.89, 10.68, 3.98], [8.97, 1.07, 5.96], [5.07, 8.72, 4.72], [8.3, 2.21, 0.06], [2.81, 7.65, 2.55], [4.32, 3.05, 0.04], [6.66, 7.26, 6.21], [4.64, 5.64, 10.33], [1.58, 5.86, 1.02], [3.89, 5.76, 7.34], [9.15, 3.89, 7.31], [7.37, 8.02, 2.92], [5.77, 5.8, 4.13], [0.67, 1.72, 4.5], [8.87, 2.05, 2.83], [10.48, 7.49, 1.96], [8.55, 0.16, 8.74], [6.35, 4.67, 6.84], [2.18, 5.16, 9.34], [7.17, 9.53, 6.8], [1.23, 3.71, 7.07], [5.67, 6.64, 1.63], [9.18, 8.64, 4.7], [3.63, 3.7, 5.42], [8.5, 5.81, 4.16], [5.89, 1.01, 10.08], [5.28, 8.84, 0.05], [1.22, 6.75, 7.19], [6.32, 6.72, 8.69], [10.07, 4.34, 9.96], [9.89, 3.72, 5.01], [1.76, 10.11, 1.91]], "Sb": [[7.56, 0.62, 7.14], [3.09, 4.75, 0.32]], "Sn": [[1.81, 1.21, 0.7], [6.33, 2.86, 0.43], [4.65, 7.31, 6.26], [2.21, 5.23, 6.14], [10.57, 7.8, 6.01], [1.0, 3.49, 9.15], [1.64, 7.42, 9.02], [10.57, 3.17, 3.24], [5.42, 2.93, 6.24], [8.57, 3.16, 9.06], [4.05, 1.43, 9.26], [3.3, 3.15, 3.52], [4.85, 10.72, 4.19], [2.41, 10.13, 6.85], [10.12, 5.94, 0.43], [6.14, 10.43, 0.82], [7.15, 8.71, 4.85], [6.46, 7.18, 10.64], [4.3, 6.55, 3.14], [10.52, 2.33, 6.36], [7.05, 2.08, 3.5], [3.28, 9.09, 1.04], [7.23, 5.76, 2.69], [7.98, 7.89, 7.92], [9.17, 8.81, 2.62], [8.23, 4.86, 5.85], [9.4, 0.89, 1.17], [10.52, 10.6, 8.61], [1.01, 6.19, 2.91], [5.33, 4.93, 8.56], [1.25, 10.7, 3.79]]}}, "density": {"method": "The volume that VASP's r²SCAN+rVV10 gave after the learned potential's quench.", "known_error": "It was 4% from the measured density (root mean square) in 45 oxide glasses and dense films.", "g_per_cm3": 6.62}, "thermal_conductivity": {"method": "Calculated by the harmonic theory of Allen and Feldman, in r²SCAN+rVV10 without spin, by our plane-wave PAW DFT code. That relaxed the cell's atoms again at its volume, to 0.003 eV/Å, and found its force constants by perturbation theory, at 500 eV and Γ. They were interpolated to 4×4×4 wavevectors, with the long-ranged forces of the Born charges. A mode's diffusivity sums its couplings to the others by the heat flux, and we gave that sum's delta function a Gaussian's standard deviation of 1.1 meV, which is four spacings of the lower half of the modes. The modes have Bose–Einstein statistics, and the structure is frozen at every temperature. Anharmonicity, the long free paths of sound waves, any electrons' heat and a film's interfaces are left out.", "known_error": "It usually reads low, and it failed its check on films. For about 55 bulk oxide glasses at room temperature, it gave a median 0.8 of the measured value, and 0.65 to 1.1 for eight in ten. About a quarter of those were measured as diffusivities, which we multiplied by our own heat capacities. For 19 oxide and nitride films the median was 0.8 too, but that range was 0.5 to 1.6, and it predicted the changes between one laboratory's films no better than assuming none. In–Zn and In–Ga–Zn oxides read 0.45 to 0.75, and no oxide of Hf or Zr could be checked. Other temperatures are nearly unchecked, and the cold values can be much lower still, as Si₃N₄'s was at 100 K.", "at_300_k_w_per_m_k": 0.826, "along_x_y_and_z_at_300_k_w_per_m_k": [0.824, 0.8, 0.855], "by_temperature_w_per_m_k": {"100 K": 0.446, "150 K": 0.598, "200 K": 0.702, "250 K": 0.775, "300 K": 0.826, "400 K": 0.89, "500 K": 0.925, "600 K": 0.946}}, "dielectric_response": {"method": "Perturbation theory in r²SCAN+rVV10 by our DFT code, on a shifted 2×2×2 mesh, with the ions' part from the harmonic modes at Γ. One soft mode can dominate that part in a cell.", "known_error": "These weren't themselves checked against measurements. In 356 oxide cells both constants were a median 2% above those of a method in VASP, whose static constant erred by about 25% against measured oxides. That one was 1.6 to 1.8 times too high for five of nine films with much La or Zr, and only 0.4 to 0.6 of the four highest measured constants, those of Nb₂O₅, SrTa₂O₆, LaLuO₃ and a bismuth borate.", "electronic_dielectric_constant": 4.43, "static_dielectric_constant": 15.4, "mean_born_charges_e": {"O": -2.08, "Sb": 4.49, "Sn": 4.21}}, "run_times": ["r²SCAN+rVV10 relaxation, perturbation theory with a field and Allen–Feldman sums in our DFT code (100 atoms): 661 s on 16 vCPUs (AMD EPYC)."]}